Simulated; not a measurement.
{"formula": "Hg2PdF4", "space_group": "Immm", "property": "Bader charges", "method": {"name": "r²SCAN+rVV10, with Bader's analysis of the density", "program": "our DFT code", "known_error": "In our tests on over 100 crystals, our DFT code's and VASP's mean charges of an element differed by 0.01 e in the median, and by about 0.3 e at most, in perchlorates, where our DFT code's match a calculation with all the electrons."}, "notes": ["A Bader charge is not an oxidation state: in a salt it's usually smaller, and in an alloy it also counts how the atoms share the space.", "Our own script averages the atoms' charges, and gives any maximum of the density on a bond between two like atoms of a non-metal or metalloid to those atoms.", "The values leave out spin–orbit coupling.", "The remaining notes are on the crystal's structure and ground state.", "In our tests on compounds of Rh, Ir, Pd, Pt or Au with oxygen or a halogen, the gap in r²SCAN+rVV10 was typically 30 to 50% narrower than HSE06's, which may itself be too wide."], "structure": {"cell": {"a": 4.505, "b": 5.653, "c": 9.465}, "sites": [["Hg", "4i", 0, 0, 0.3658], ["Pd", "2a", 0, 0, 0], ["F", "8l", 0, 0.2289, 0.1567]], "relaxed_in": "r²SCAN+rVV10", "starting_structure": "a calculated one, made by putting other elements into a structure from the Materials Project or the Crystallography Open Database and relaxing it with the learned potential PET-OMat"}, "values": {"mean_charges_e": {"Hg": 0.76, "Pd": 1.08, "F": -0.65}, "mean_basin_volumes_Å3": {"Hg": 23.5, "Pd": 21.0, "F": 13.1}}, "ground_state": {"method": "r²SCAN+rVV10", "program": "our DFT code", "energy_above_hull_meV_per_atom": 74, "magnetic_order": "none"}, "run_times": {"this_property": ["Our DFT code, r²SCAN+rVV10 single point with Bader charges (7 atoms, 300 k-points): 27 s on 4 vCPUs (Intel Xeon)."]}}